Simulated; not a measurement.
{"formula": "TaRu3", "space_group": "Pm-3m", "property": "surface energy and work function", "of": {"face": "(1 1 0)", "termination": "half a plane of Ru, with TaRu at 1.37 Å beneath it as cut"}, "method": {"name": "r²SCAN on a slab", "program": "dft", "known_error": "In our r²SCAN tests, work functions were 0.2 eV too low on average and up to 0.7 (37 faces of 16 crystals), and five elements' mean surface energies within 21% of measurement; compounds' are untested."}, "notes": ["The surface stress is rough: in our test on one face of a metal, it went from 0.8 to 1.9 N/m with the mesh and the thickness.", "The cut leaves half of one plane on each side, and a face that ends in a whole plane can have very different values.", "The cut breaks 28.3 Ru–Ru (2.74 Å) and 28.3 Ta–Ru (2.74 Å) bonds per nm², for the two new faces together.", "The slab is bare and stoichiometric. A learned potential (PET-OMat) chose its cut and starting positions, from which r²SCAN relaxed it. A reconstruction may have been missed, and no other thickness was tried.", "The values leave out spin–orbit coupling."], "structure": {"cell": {"a": 3.872}, "sites": [["Ta", "1a", 0, 0, 0], ["Ru", "3c", 0, 0.5, 0.5]], "relaxed_in": "r²SCAN", "starting_structure": "a calculated one from the Materials Project", "slab": {"atoms": 48, "thickness_A": 16.4, "surface_cell": {"a": 5.48, "b": 7.74, "gamma": 90.0}}}, "values": {"surface_energy_J_per_m2": 2.8, "work_function_eV": 4.29, "tensile_surface_stress_averaged_over_directions_N_per_m": 1.9, "outer_atoms_move_out_from_slab_middle_A": {"Ru": -0.17}}, "ground_state": {"method": "r²SCAN", "program": "dft", "energy_above_hull_meV_per_atom": 65, "magnetic_order": "none"}, "notes_on_the_results": {"notes": ["Another cut of this face gives 2.8 J/m², as the mean of its two sides."]}, "run_times": {"this_property": ["The learned potential PET-OMat, first guess at the structure, which DFT may not use (4 atoms): 9 s on 4 vCPUs (Intel Xeon).", "The learned potential PET-OMat, screening and relaxations of candidate slabs, 3 runs (at most 112 atoms): from 29 s (1 face) to 67 s (8 faces) on 16 vCPUs (AMD EPYC), summing to 2.1 min.", "r²SCAN relaxation in a fixed cell, 2 runs (cell with vacuum, 5 steps): 45 s (28 atoms, 49 k-points) and 64 s (24 atoms, 70 k-points) on 4 vCPUs.", "r²SCAN relaxation in a fixed cell, 2 runs (cell with vacuum): 17 s (16 atoms, 100 k-points, 6 steps) and 67 s (48 atoms, 35 k-points, 8 steps) on 16 vCPUs (AMD EPYC).", "r²SCAN single point, 3 runs (cell with vacuum): from 15 s (28 atoms, 100 k-points) to 78 s (48 atoms, 70 k-points) on 16 vCPUs, summing to 2.0 min.", "r²SCAN single point, 5 runs: from 11 s (4 atoms, 3,332 k-points) to 52 s (8 atoms, 1,680 k-points) on 4 vCPUs, summing to 2.6 min.", "Together these used 1.8 vCPU-hours.", "These runs were for 4 cuts of its faces together."]}}